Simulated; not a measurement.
{"title": "H₂O breaking the Ge–Ge back bond of (*Ge)₂(*SiH)Ge(OH), with a second H₂O as the proton's relay, on Si₀.₅Ge₀.₅(100)-(2×1), with one H on each dimer atom", "sort": "cleavage of a back bond", "process": "chemical etching, by neutral molecules or atoms in a vacuum, with no ions, light or solvent", "equation": "(*Ge)₂(*SiH)Ge(OH) + H₂O(g) + H₂O(g) → (*Ge)(*SiH)Ge(OH)₂ + *GeH + H₂O(g)", "notation": "A star marks an atom that is bound to the rest of the solid, a dot a dangling bond, and (g) one molecule or atom in the gas.", "surface": "Si₀.₅Ge₀.₅(100)-(2×1), with one H on each dimer atom. On the reacting Ge atom, OH took the place of H.", "molecules": ["H₂O, water"], "series": [{"series": "A molecule breaks one of a surface atom's bonds (the etchant: H₂O; the surface: Si₀.₅Ge₀.₅(100)-(2×1), with one H on each dimer atom; the site: 1; the bond: to *Ge (a back bond); the atom's end groups: (OH); the atom's bonds to the solid: 3)", "what_changes": "the proton's relay", "here": "H₂O"}, {"series": "A molecule breaks one of a surface atom's bonds (the etchant: H₂O; the proton's relay: H₂O; the surface: Si₀.₅Ge₀.₅(100)-(2×1), with one H on each dimer atom; the site: 1; the atom's end groups: (OH); the atom's bonds to the solid: 3; the kind of bond: one to the solid)", "what_changes": "the bond", "here": "to *Ge (a back bond)"}, {"series": "A molecule breaks one of a surface atom's bonds (the etchant: H₂O; the proton's relay: H₂O; the atom's end groups: (OH); the atom's bonds to the solid: 3; the kind of bond: one to the solid)", "what_changes": "the surface and its site, and where an atom has unlike bonds the one that breaks", "here": "Si₀.₅Ge₀.₅(100)-(2×1), with one H on each dimer atom; site 1; (*Ge)₂(*SiH)Ge(OH); bond to *Ge (a back bond)"}, {"series": "A molecule breaks one of a surface atom's bonds (the etchant: H₂O; the proton's relay: H₂O; the surface: Si₀.₅Ge₀.₅(100)-(2×1), with one H on each dimer atom; the site: 1; the atom's end groups at first: (OH); the kind of bond: one to the solid; the earlier steps' gas: H₂O)", "what_changes": "the number of earlier steps on that atom, and where an atom has unlike bonds the one that breaks", "here": "0, (*Ge)₂(*SiH)Ge(OH), bond to *Ge (a back bond)"}], "method": {"slab": "The slab was cut from the bulk crystal, with 7 atomic layers and an H-capped back. The lowest 2 layers and their H are held. For this record DFT relaxed all but the 32 held atoms of the slab's 81 (Ge₂₈Si₂₈H₂₄O), in a periodic cell of 11.07 by 11.07 Å at 90° (1.22 nm²) that is 27.5 Å high. The cell's sides and the held atoms' places were set beforehand, with our DFT code, another plane-wave PAW code.", "dft": "Plane-wave PAW DFT in VASP 6.6.1, with a cutoff of 500 eV, a 2×2 mesh of k-points shifted from Γ by 0.5 and 0.5 of a step, Gaussian smearing of 0.01 eV and a dipole correction. Each gas is one molecule in a box, at the same cutoff. The PAW datasets are VASP's Ge_GW, Ge_d, H_GW, O_GW_new and Si, whose projectors are applied in real space on slabs. Of an element's two, the one with the d shell as valence is for its atoms in the bonds that the search named, those that leave, those bound to N, O or F before the step, and a gas's. Structures were converged on r²SCAN+rVV10's own forces, to 0.03 eV/Å unless a doubt says otherwise, by our optimiser, in which a learned potential only chooses the next point. Each energy is then a single point from a fresh start, with its total moment held at a whole number. Where a closed shell on a slab had orbitals that polarise easily, or a narrow gap, a start with opposed moments was tried too, and a triplet if that won, if the gap was narrow or, in r²SCAN+rVV10, if one atom had filled and empty levels close together. A molecule with a small gap was tried at other total moments. Other methods began from r²SCAN+rVV10's moments, and on a slab kept an open shell's total. The lowest state is given, and that search can miss a lower one. The values in HSE06-D3(BJ), rev-vdW-DF2 and RPBE are such single points on r²SCAN+rVV10's structures, and not those methods' own minima or saddles. RPBE has no dispersion term, so can put a state that dispersion binds, as it does a large adsorbed molecule, far too high. Short launches in RPBE start each run, seed its spins, and print the charges of r²SCAN+rVV10's orbitals, which they then hold still. Their energies and forces, of which VASP can warn, aren't used. HSE06's exact exchange is on VASP's coarser grid (PRECFOCK = Fast), which by an estimate puts about 1% of such cases off by 0.02 to 0.05 eV, or over 10% of a small value.", "search": "Paths were searched with the potential PET-MAD (PET-MAD-S 1.6, learned from r²SCAN without spin), with D3(BJ) added. From 2 choices of reacting atoms it relaxed 179 poses with the bonds half made, tried to climb from 26 of them to saddles, and drove the bonds from 16 other starts, and found 40 paths, repeats included. 6 of the lowest paths were then tried in DFT. The record gives one that runs downhill from the gas if there is one, and otherwise the lowest, preferring those without side reactions. Each saddle has a negative curvature in DFT, and was followed down on both sides. A lower path, or another reaction altogether, may exist. Any barrier between the gas and the path's start wasn't searched for in DFT. Beside those counts, a second search from 40 new starts, with another learned potential, offered DFT two further paths. The path that is given came from it. The lowest product was also sought by a second search, from new starts. Adsorbed forms were then sought again, by 236 relaxations on PET-MAD, this time also keeping those in which a proton passes to a base. DFT relaxed none of the new forms.", "clusters": "A value “on a cluster” is the slab's in HSE06-D3(BJ), plus the named method's less HSE06-D3(BJ)'s on H20Ge4O3Si5, which is cut from each structure around the reacting atoms, with H on its 12 cut bonds. A gas is its own cluster. Those runs are PySCF's, all-electron and scalar-relativistic (X2C), with density fitting and no counterpoise correction. The functionals are in x2c-TZVPPall with added diffuse functions, and the VV10 and rVV10 terms are evaluated on densities that were converged without them. Whatever the cluster leaves out, such as most of a molecule's binding by dispersion, stays the hybrid's. As a test of the cut, the change from r²SCAN+rVV10 to HSE06-D3(BJ) in the barrier differs by 0.02 eV between cluster and slab, or 1% of that value. In six steps of deposition, ωB97M-V's values on a cluster lay a mean 0.07 eV (6%) from its values on the whole slab in our DFT code, mostly binding more, and 0.19 eV (25%) for one adsorption.", "zero_point_terms": "They are harmonic, from the vibrations of 17 atoms at and around the reacting bonds, with all the others held. DFT's are from central differences of 0.03 Å, which soften the turning of an X–H, so that a free H₂'s or HF's reads up to about 200i cm⁻¹. "}, "known_errors": ["Where 17 saddles from the same search were set against experiments, mostly for small molecules on silicon and metals, r²SCAN+rVV10's energy from the gas was off by 0.38 eV on average (70% of their mean size), and too low in 16. Against seven measured activation energies of eliminations from silanes, halodisilanes and germanes in the gas, r²SCAN+rVV10 with zero-point terms was off by 0.18 eV on average (8%), and missed our mark on the changes between like reactions (0.28 eV off, or about 100% of their mean size). On those molecules ωB97M-V (7%) and CCSD(T) (5%) met our marks. The highest step of one atom's removal didn't predict the measured activation energies of eight whole etches of Si and SiO₂, and missed our mark. Three of those, all by halogens or their atoms, had a stage for which no path to a stable product was found, and the other five were off by 0.8 eV on average (about 80%). These checks, and any counts of repeated searches, are from calculations in our DFT code, another code. The quickest 26 of 28 steps that were searched afresh in both codes had the same sort of outcome, though in one a search found only a part of the path. Their r²SCAN+rVV10 barriers and other energies differed by a mean 0.018 eV (under 2%), and by at most 0.05 eV but for two reaction energies (0.13 and 0.28 eV), whose searches probably found different products. The other 2 weren't compared.", "In a random 44 steps with a whole barrier, a harder search from another seed moved that by a mean 0.04 eV (3%), and lowered no highest saddle by over 0.05 eV, but in two it found only a barrier 0.3 or 0.5 eV (5 or 48%) higher. Of eight with a partial or stray path, it lowered one by 1.05 eV (75% of those barriers' mean). Of 11 with no barrier, it gave a saddle in one. ", "Energies are electronic ones, extrapolated to no smearing, with no zero-point, thermal or entropy terms and no spin–orbit coupling. They hold for this slab and coverage, and the slab's size wasn't varied for this case.", "A lower adsorbed form may still lie nearby. "], "doubts": ["The alloy is one random arrangement, with each layer half Ge and every dimer Si–Ge, whereas Ge gathers at a real face."], "reacting_bonds": {"mechanism_searched": "The reacting Ge atom gains OH, and the Ge atom from which it parts gains H. The proton goes by way of a second H₂O, which takes it and gives up one of its own.", "site_and_mechanism": "by a relay", "bonds_to_form": ["Ge52–O82", "O85–H83", "Ge45–H86"], "bonds_to_break": ["O82–H83", "O85–H86", "Ge52–Ge45"]}, "outcome": "One saddle was found on the path.", "values": [{"quantity": "barrier", "definition": "The energy of the saddle less that of the adsorbed complex. The path itself starts 0.24 eV above the latter, and no barrier between those two was calculated.", "eV": {"r²SCAN+rVV10": 1.86, "HSE06-D3(BJ)": 2.04, "rev-vdW-DF2": 1.74, "RPBE": 1.88, "ωB97M-V on a cluster": 2.16}, "agreement": "The slab's 3 methods with dispersion span 0.30 eV, or 16% of r²SCAN+rVV10's value.", "zero_point_term_to_add_eV": {"r²SCAN+rVV10": -0.16}}, {"quantity": "saddle's energy from the gas", "definition": "The energy of the saddle less that of the reactants apart. It's negative where the saddle lies below the gas's level.", "eV": {"r²SCAN+rVV10": 0.83, "HSE06-D3(BJ)": 1.13, "rev-vdW-DF2": 0.83, "RPBE": 1.78, "ωB97M-V on a cluster": 1.23}, "agreement": "The slab's 3 methods with dispersion agree on the sign, and span 0.30 eV, or 36% of r²SCAN+rVV10's value. RPBE, without dispersion, has the same sign as r²SCAN+rVV10.", "zero_point_term_to_add_eV": {"r²SCAN+rVV10": 0.04}}, {"quantity": "reverse barrier", "definition": "The energy of the saddle less that of the path's end.", "eV": {"r²SCAN+rVV10": 1.01, "HSE06-D3(BJ)": 1.08, "rev-vdW-DF2": 0.92, "RPBE": 0.99, "ωB97M-V on a cluster": 1.32}, "agreement": "The slab's 3 methods with dispersion span 0.16 eV, or 16% of r²SCAN+rVV10's value.", "zero_point_term_to_add_eV": {"r²SCAN+rVV10": -0.05}}, {"quantity": "adsorption energy", "definition": "The energy of the adsorbed complex less that of the reactants apart. It's negative where the gas binds, before it reacts. Only places near the reacting sites were searched.", "eV": {"r²SCAN+rVV10": -1.03, "HSE06-D3(BJ)": -0.91, "rev-vdW-DF2": -0.91, "RPBE": -0.1, "ωB97M-V on a cluster": -0.93}, "agreement": "The slab's 3 methods with dispersion agree on the sign, and span 0.12 eV, or 12% of r²SCAN+rVV10's value. RPBE, without dispersion, has the same sign as r²SCAN+rVV10.", "zero_point_term_to_add_eV": {"r²SCAN+rVV10": 0.19}}, {"quantity": "reaction energy", "definition": "The energy of the products apart less that of the reactants apart. It's negative where the step releases energy. The surface after was relaxed from this path's end, and may not be in its lowest form.", "eV": {"r²SCAN+rVV10": 0.34, "HSE06-D3(BJ)": 0.5, "rev-vdW-DF2": 0.37, "RPBE": 0.78, "ωB97M-V on a cluster": 0.38}, "agreement": "The slab's 3 methods with dispersion agree on the sign, and span 0.16 eV, or 47% of r²SCAN+rVV10's value. RPBE, without dispersion, has the same sign as r²SCAN+rVV10.", "zero_point_term_to_add_eV": {"r²SCAN+rVV10": 0.0}}, {"quantity": "reaction energy before anything leaves", "definition": "The energy of the path's end less that of the reactants apart.", "eV": {"r²SCAN+rVV10": -0.17, "HSE06-D3(BJ)": 0.05, "rev-vdW-DF2": -0.09, "RPBE": 0.79, "ωB97M-V on a cluster": -0.09}, "agreement": "The slab's 3 methods with dispersion disagree on the sign, and span 0.22 eV, or 129% of r²SCAN+rVV10's value. RPBE, without dispersion, has the opposite sign to r²SCAN+rVV10.", "zero_point_term_to_add_eV": {"r²SCAN+rVV10": 0.09}}, {"quantity": "desorption energy of what leaves", "definition": "The energy of the products apart less that of the path's end. It includes the surface's relaxation afterwards, and no barrier to it was searched for.", "eV": {"r²SCAN+rVV10": 0.51, "HSE06-D3(BJ)": 0.46, "rev-vdW-DF2": 0.45, "RPBE": -0.01, "ωB97M-V on a cluster": 0.47}, "agreement": "The slab's 3 methods with dispersion agree on the sign, and span 0.06 eV, or 12% of r²SCAN+rVV10's value.", "zero_point_term_to_add_eV": {"r²SCAN+rVV10": -0.09}}], "rate_constants": {"about": "log₁₀ of rates in s⁻¹ over one saddle at one site, by harmonic transition-state theory. Each takes its method's energies, and r²SCAN+rVV10's quantum vibrations of the atoms that the zero-point terms cover, with those under 50 cm⁻¹ raised to that. The spread is that of the methods with dispersion. It isn't the whole error, since tunnelling, other paths, anharmonic motion and the other atoms' entropy are left out. None is given where a barrier is too low for the theory, or from a molecule that the method binds by under 3kT. They haven't been checked against measurements, and aren't rates of growth or etching.", "tables": [{"of": "From the adsorbed complex over the saddle. The molecule can desorb instead, so this doesn't rank gases by how readily they react.", "rates": [{"celsius": 25, "log10_per_second": {"r²SCAN+rVV10": -17.3, "HSE06-D3(BJ)": -20.3, "rev-vdW-DF2": -15.2, "RPBE": null, "ωB97M-V on a cluster": -22.3}, "spread_in_decades": 7.1}, {"celsius": 250, "log10_per_second": {"r²SCAN+rVV10": -5.2, "HSE06-D3(BJ)": -6.9, "rev-vdW-DF2": -4.0, "RPBE": null, "ωB97M-V on a cluster": -8.0}, "spread_in_decades": 4.0}, {"celsius": 600, "log10_per_second": {"r²SCAN+rVV10": 1.3, "HSE06-D3(BJ)": 0.2, "rev-vdW-DF2": 2.0, "RPBE": null, "ωB97M-V on a cluster": -0.4}, "spread_in_decades": 2.4}]}, {"of": "Backwards from the path's end over the saddle. The molecule can desorb instead, so this doesn't rank gases by how readily they react.", "rates": [{"celsius": 25, "log10_per_second": {"r²SCAN+rVV10": -4.1, "HSE06-D3(BJ)": -5.4, "rev-vdW-DF2": -2.6, "RPBE": null, "ωB97M-V on a cluster": -9.4}, "spread_in_decades": 6.8}, {"celsius": 250, "log10_per_second": {"r²SCAN+rVV10": 2.7, "HSE06-D3(BJ)": 1.9, "rev-vdW-DF2": 3.5, "RPBE": null, "ωB97M-V on a cluster": -0.3}, "spread_in_decades": 3.8}, {"celsius": 600, "log10_per_second": {"r²SCAN+rVV10": 6.2, "HSE06-D3(BJ)": 5.8, "rev-vdW-DF2": 6.7, "RPBE": null, "ωB97M-V on a cluster": 4.4}, "spread_in_decades": 2.3}]}]}, "notes": ["A separate search over sites and conformers found no product of this equation alone that lies more than 0.05 eV below this path's."], "states": {"about": "All of these are r²SCAN+rVV10's, unless a key names another method. An atom's number is its place in the cell, and a bonded neighbour is any atom within about 1.3 times the sum of the covalent radii, which at a saddle can be a mere contact. Energies count from the surface before the step, with any arriving gas far away. An imaginary wavenumber is from DFT's curvature along a direction that the optimiser's model gave, so its size is roughly a lower limit. Stiff vibrations are the harmonic ones above 1300 cm⁻¹, of the atoms around the reacting bonds alone. A slab's gap and edges are those of the whole thin slab at its k-points, surface states and underside included, so they aren't the material's own. Those points omit Γ, so they can overstate even the slab's gap, and serve only to compare states. Where a molecule has no bound empty level, its LUMO is a state of its box. The dipole is the whole cell's, and is positive where its positive end is on top. Bader's charges are left out where their basins were doubtful, and on a slab with covalent bonds between like atoms, where their signs can mislead. Hirshfeld's are on another scale, and are usually several times smaller. ", "in_order": [{"state": "the surface before the step", "is": "a minimum", "lengths_Å": {"Ge52–Ge45": 2.46}, "stiff_vibrations_per_cm": [2166, 2168, 3786], "bonded_neighbours_Å": {"Ge45": "Si53 2.39, Si37 2.41, Si40 2.44, Ge52 2.46", "Ge52": "O80 1.80, Si49 2.45, Ge44 2.45, Ge45 2.46"}, "hirshfeld_charges_e": {"Ge45": -0.02, "Ge52": 0.17}, "gap_eV": {"r²SCAN+rVV10": 1.64, "HSE06-D3(BJ)": 2.03}, "band_edges_from_the_vacuum_eV": {"r²SCAN+rVV10": {"highest_filled": -5.19, "lowest_empty": -3.55}, "HSE06-D3(BJ)": {"highest_filled": -5.42, "lowest_empty": -3.39}}, "dipole_e_Å": -0.1}, {"state": "the first arriving gas", "is": "a molecule of H₂O", "lengths_Å": {"O82–H83": 0.96}, "stiff_vibrations_per_cm": [1629, 3778, 3882], "bonded_neighbours_Å": {"O82": "H83 0.96, H84 0.96", "H83": "O82 0.96"}, "hirshfeld_charges_e": {"O82": -0.31, "H83": 0.15}, "homo_lumo_gap_eV": {"r²SCAN+rVV10": 7.19, "HSE06-D3(BJ)": 7.95}}, {"state": "the second arriving gas", "is": "a molecule of H₂O", "lengths_Å": {"O85–H86": 0.96}, "stiff_vibrations_per_cm": [1629, 3778, 3882], "bonded_neighbours_Å": {"O85": "H86 0.96, H87 0.96", "H86": "O85 0.96"}, "hirshfeld_charges_e": {"O85": -0.31, "H86": 0.15}, "homo_lumo_gap_eV": {"r²SCAN+rVV10": 7.19, "HSE06-D3(BJ)": 7.95}}, {"state": "the adsorbed complex", "is": "a minimum off the path, the lowest that was found with the gas whole, which may lie at another site", "energy_eV": -1.03, "lengths_Å": {"O85–H83": 2.02, "O82–H83": 0.97, "O85–H86": 0.98, "H86–O80": 1.78, "O82–H81": 1.87}, "bonded_neighbours_Å": {"O80": "H81 0.98, Ge52 1.82", "H81": "O80 0.98", "O82": "H84 0.96, H83 0.97", "H83": "O82 0.97", "O85": "H87 0.96, H86 0.98", "H86": "O85 0.98"}, "hirshfeld_charges_e": {"O80": -0.29, "H81": 0.11, "O82": -0.25, "H83": 0.12, "O85": -0.26, "H86": 0.1}, "gap_eV": {"r²SCAN+rVV10": 1.65, "HSE06-D3(BJ)": 2.04}, "dipole_e_Å": 0.12}, {"state": "the path's start", "is": "a minimum", "energy_eV": -0.79, "lengths_Å": {"Ge52–O82": 3.26, "O85–H83": 1.96, "Ge45–H86": 3.78, "O82–H83": 0.97, "O85–H86": 0.98, "Ge52–Ge45": 2.46}}, {"state": "the saddle", "is": "a saddle", "energy_eV": 0.83, "lengths_Å": {"Ge52–O82": 1.88, "O85–H83": 1.07, "Ge45–H86": 1.82, "O82–H83": 1.39, "O85–H86": 1.23, "Ge52–Ge45": 3.4}, "angles_deg": {"H83–O82–Ge52": 108, "Ge45–Ge52–O82": 76, "O82–H83–O85": 157, "H86–O85–H83": 91, "O85–H86–Ge45": 163, "Ge52–Ge45–H86": 58}, "imaginary_wavenumber_per_cm": 907, "stiff_vibrations_per_cm": [1441, 1553, 2140, 2159, 2181, 3718, 3722, 3745], "bonded_neighbours_Å": {"Ge45": "H86 1.82, Si53 2.40, Si37 2.40, Si40 2.43", "Ge52": "O80 1.83, O82 1.88, Si49 2.41, Ge44 2.53", "O82": "H84 0.97, Ge52 1.88", "H83": "O85 1.07", "O85": "H87 0.97, H83 1.07, H86 1.23", "H86": "O85 1.23, Ge45 1.82"}, "hirshfeld_charges_e": {"Ge45": -0.07, "Ge52": 0.29, "O82": -0.25, "H83": 0.11, "O85": -0.16, "H86": 0.04}, "gap_eV": {"r²SCAN+rVV10": 1.56, "HSE06-D3(BJ)": 1.96}, "dipole_e_Å": 0.22}, {"state": "the path's end", "is": "a minimum", "energy_eV": -0.17, "lengths_Å": {"Ge52–O82": 1.83, "O85–H83": 0.98, "Ge45–H86": 1.54, "O82–H83": 1.75, "O85–H86": 2.83, "Ge52–Ge45": 3.6}, "stiff_vibrations_per_cm": [1643, 2057, 2158, 2186, 3417, 3756, 3762, 3818], "bonded_neighbours_Å": {"Ge45": "H86 1.54, Si53 2.38, Si37 2.39, Si40 2.40", "Ge52": "O80 1.82, O82 1.83, Si49 2.44, Ge44 2.51", "O82": "H84 0.97, Ge52 1.83", "H83": "O85 0.98", "O85": "H87 0.96, H83 0.98", "H86": "Ge45 1.54"}, "hirshfeld_charges_e": {"Ge45": 0.05, "Ge52": 0.31, "O82": -0.28, "H83": 0.1, "O85": -0.27, "H86": -0.08}, "gap_eV": {"r²SCAN+rVV10": 1.75, "HSE06-D3(BJ)": 2.16}, "dipole_e_Å": 0.13}, {"state": "the surface after the step", "is": "a minimum", "lengths_Å": {"Ge52–O82": 1.8, "Ge45–H86": 1.53, "Ge52–Ge45": 3.59}, "stiff_vibrations_per_cm": [2081, 2158, 2185, 3768, 3780], "bonded_neighbours_Å": {"Ge45": "H86 1.53, Si53 2.38, Si37 2.39, Si40 2.40", "Ge52": "O82 1.80, O80 1.82, Si49 2.44, Ge44 2.51", "O82": "H84 0.97, Ge52 1.80", "H86": "Ge45 1.53"}, "hirshfeld_charges_e": {"Ge45": 0.04, "Ge52": 0.31, "O82": -0.31, "H86": -0.07}, "gap_eV": {"r²SCAN+rVV10": 1.76, "HSE06-D3(BJ)": 2.16}, "band_edges_from_the_vacuum_eV": {"r²SCAN+rVV10": {"highest_filled": -5.05, "lowest_empty": -3.29}, "HSE06-D3(BJ)": {"highest_filled": -5.28, "lowest_empty": -3.13}}, "dipole_e_Å": 0.02}, {"state": "the leaving gas", "is": "a molecule of H₂O", "lengths_Å": {"O85–H83": 0.96}, "stiff_vibrations_per_cm": [1635, 3778, 3881], "bonded_neighbours_Å": {"H83": "O85 0.96", "O85": "H87 0.96, H83 0.96"}, "hirshfeld_charges_e": {"H83": 0.15, "O85": -0.31}, "homo_lumo_gap_eV": {"r²SCAN+rVV10": 7.2, "HSE06-D3(BJ)": 7.95}}]}, "structures": {"about": "Positions in Å of the reacting groups and the atoms that hold them, with the vacuum along +z. The minima and saddles are r²SCAN+rVV10's. The slab is periodic in its plane, so two bonded atoms may be printed a cell apart.", "the path's start": "Si37 8.28 5.53 12.41; Si40 11.10 2.77 12.59; Ge44 6.80 1.41 13.88; Ge45 9.66 4.23 13.92; Si49 6.05 5.08 15.15; Ge52 7.74 3.28 15.12; Si53 10.55 6.07 15.17; O80 8.09 2.64 16.81; O82 8.58 5.36 17.49; H83 9.40 4.88 17.67; H84 7.90 4.76 17.80; O85 10.55 3.30 17.82; H86 9.79 2.83 17.43; H87 11.33 3.00 17.35", "the saddle": "Si37 8.27 5.45 12.44; Si40 11.13 2.82 12.52; Ge44 6.79 1.47 14.07; Ge45 9.62 4.11 13.90; Si49 5.78 5.32 15.17; Ge52 6.93 3.30 15.81; Si53 10.53 5.98 15.09; O80 5.77 2.81 17.14; O82 8.30 3.57 17.07; H83 9.33 2.69 16.75; H84 7.85 3.40 17.91; O85 9.96 2.10 16.12; H86 9.68 2.79 15.14; H87 10.89 2.28 16.32", "the path's end": "Si37 8.26 5.52 12.36; Si40 11.17 2.76 12.52; Ge44 6.79 1.43 14.06; Ge45 9.75 4.26 13.75; Si49 5.86 5.24 15.18; Ge52 7.02 3.20 15.83; Si53 10.52 6.02 15.15; O80 5.89 2.73 17.18; O82 8.51 3.39 16.86; H83 10.16 2.93 16.48; H84 8.20 3.27 17.77; O85 11.05 2.71 16.15; H86 8.84 3.27 14.49; H87 11.65 2.87 16.89"}, "run_times": ["relaxations with the learned potential PET-MAD and D3(BJ) (81 atoms): 30 s on 8 vCPUs (Intel Xeon).", "search for the step's paths with the learned potential PET-MAD and D3(BJ) (87 atoms): 2,903 s on 16 vCPUs (AMD EPYC).", "starts for a second search with the learned potential PET-MAD and D3(BJ) (87 atoms): 302 s on 8 vCPUs (AMD EPYC).", "searches for saddles and their ends with a learned potential, and not DFT (87 atoms): 59 s on one shared H100.", "single points on a second search's paths with the learned potential PET-MAD and D3(BJ) (87 atoms): 75 s on 4 vCPUs (Intel Xeon).", "search for the lowest product with the learned potential PET-MAD and D3(BJ), 2 runs (84 to 87 atoms): 339 to 420 s each on 16 vCPUs (AMD EPYC).", "first guesses at the step's saddles with the learned potential PET-MAD and D3(BJ) (84 atoms): 229 s on 16 vCPUs (AMD EPYC).", "relaxations with a learned potential, and not DFT (84 atoms): 33 s on one shared H100.", "checks of the proposed structures with the learned potential PET-MAD and D3(BJ) (84 atoms): 15 s on 8 vCPUs (Intel Xeon).", "search for adsorbed complexes with the learned potential PET-MAD and D3(BJ), 2 runs (87 atoms): 534 to 893 s each on 16 vCPUs (AMD EPYC, Intel Xeon).", "single points of a molecule or a capped cluster in HSE06-D3(BJ), ωB97M-V, r²SCAN+rVV10, in a triple-zeta basis, in PySCF, 5 runs (26 to 32 atoms): 276 to 553 s each on 16 vCPUs (AMD EPYC, Intel Xeon).", "single points of a molecule or a capped cluster in HSE06-D3(BJ), ωB97M-V, r²SCAN+rVV10, in a triple-zeta basis, in PySCF, 2 runs (3 atoms): 11 to 12 s each on 8 vCPUs (AMD EPYC, Intel Xeon)."]}